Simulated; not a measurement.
{"formula": "Mg3Ag4Ga", "space_group": "I4/mmm", "property": "electric field gradients and quadrupole couplings", "method": {"name": "r²SCAN", "program": "dft", "known_error": "In our tests on 74 crystals, 83 quadrupole couplings of various elements lay typically 10% from the measured ones, and within 25% four times in five, though small ones can be far off."}, "notes": ["The gradients are for atoms at rest. Vzz is the tensor's principal value of largest size. A coupling is the size of eQVzz/h, for the isotope's tabulated quadrupole moment Q (Stone, IAEA, INDC(NDS)-0833, 2021). A site's number counts its element's sites in the structure's order."], "caution": "Some of these results are doubtful; see the notes after them.", "structure": {"cell": {"a": 4.605, "c": 13.199}, "sites": [["Mg", "2a", 0, 0, 0], ["Mg", "4e", 0, 0, 0.2524], ["Ag", "8g", 0, 0.5, 0.1215], ["Ga", "2b", 0, 0, 0.5]], "relaxed_in": "r²SCAN", "starting_structure": "a calculated one from the Alexandria database"}, "values": {"sites": {"Mg1": {"Vzz_1e21_V_per_m2": -0.46, "asymmetry": 0.0, "isotope": "25Mg", "quadrupole_coupling_size_MHz": 2.21, "highest_NQR_line_MHz": 0.664}, "Mg2": {"Vzz_1e21_V_per_m2": 0.16, "asymmetry": 0.0, "isotope": "25Mg", "quadrupole_coupling_size_MHz": 0.784, "highest_NQR_line_MHz": 0.235}, "Ag": {"Vzz_1e21_V_per_m2": -1.17, "asymmetry": 0.84}, "Ga": {"Vzz_1e21_V_per_m2": 1.23, "asymmetry": 0.0, "Vzz_axis": "along c", "isotope": "69Ga", "quadrupole_coupling_size_MHz": 5.08, "highest_NQR_line_MHz": 2.54}}}, "ground_state": {"method": "r²SCAN", "program": "dft", "energy_above_hull_meV_per_atom": 5, "magnetic_order": "none"}, "notes_on_the_results": {"notes": ["By Löwdin's projections, Ga's p orbital along the axis of Vzz holds 1.06 electrons, and the two across it 1.11 each on average. These counts move charge from anions to cations, so they compare only between sites with like neighbours, and to about 0.03 electron. In our tests an imbalance of under 0.2 electron followed the gradient poorly.", "At Mg1, Mg2 and Ag, a coarser mesh of k-points may change the gradient by up to a quarter, or by 0.04 × 10²¹ V/m² where it is small.", "Where the asymmetry is near 1, Vzz's sign and axis say little.", "The remaining notes are on the crystal's structure and ground state.", "The crystal's relaxation began in space group Fmmm with 8 atoms in the primitive cell, and ended within 0.03 Å of the higher symmetry of space group I4/mmm."]}, "run_times": {"this_property": ["r²SCAN single point with electric field gradients (8 atoms, 3,087 k-points): 14 s on 16 vCPUs (AMD EPYC).", "r²SCAN single point with electric field gradients (8 atoms, 1,600 k-points): 24 s on 4 vCPUs (AMD EPYC).", "r²SCAN single point (8 atoms, 800 k-points): 18 s on 4 vCPUs (AMD EPYC).", "Together these used 6.5 vCPU-minutes."]}}